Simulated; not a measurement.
{"formula": "Hf3Rh2Pd", "space_group": "P4/mmm", "property": "relaxed structure and formation energy", "method": {"name": "r²SCAN", "program": "dft", "known_error": "On alloys and other crystals with few anions or none in our tests, it missed measured formation enthalpies by 0.05 eV per atom and volumes by 1.5% on average. Its competing phases and elements may have used any of our builds. Put on one zero, their energies agreed within 0.13 meV per atom in nine of ten, but about one magnetic run in fifty ended in another state."}, "notes": ["A learned potential took the relaxation's first steps, and DFT finished it. No distortion of lower symmetry was looked for, except any that an order of spins or orbitals brings, so the crystal may be unstable against one.", "The values with spin–orbit coupling rest on a further run, with no atom moved. All the others leave it out.", "The hull is built from a list of measured and predicted phases of these elements, in the same method. Most of those were relaxed by a learned potential and then loosely by DFT, which in a few left the potential's cell as it was.", "In our tests the cohesive energies of 22 transition metals missed by 0.4 eV per atom on average, and a compound carries its elements' errors in proportion.", "The states at the Fermi level are averaged over about 0.1 eV.", "A label such as Hf1 counts that element's sites, in the structure's order.", "The formation energy is relative to hcp Hf, fcc Rh and fcc Pd (ferromagnetic in r²SCAN, unlike the real metal; the moments lower that metal by about 10 meV per Pd atom).", "Our list of phases has no other structure of this formula, so none was compared."], "values": {"formation_energy_eV_per_atom": -0.786, "energy_above_hull_meV_per_atom": 73, "cohesive_energy_eV_per_atom": 6.46, "band_gap_eV": 0.0, "states_at_fermi_level_per_eV_per_atom": 0.78, "unenhanced_sommerfeld_coefficient_mJ_per_K2_per_mol_of_atoms": 1.83, "density_g_per_cm3": 13.38, "volume_Å3_per_atom": 17.53, "magnetic_order": "none", "formation_energy_with_spin_orbit_eV_per_atom": -0.791, "band_gap_with_spin_orbit_eV": 0.0, "states_at_fermi_level_with_spin_orbit_per_eV_per_atom": 0.81, "dimensions_of_bonding": 3, "is_polar": false, "nearest_neighbours_Å": {"Hf–Rh": 2.81, "Hf–Pd": 2.87}, "neighbours": {"Hf1": "8 Rh at 2.81 Å and 6 Hf (4 at 3.23 and 2 at 3.29 Å)", "Hf2": "4 Rh at 2.83 Å, 4 Pd at 2.87 Å and 6 Hf (4 at 3.23, 1 at 3.29 and 1 at 3.48 Å)", "Rh": "8 Hf (4 at 2.81 and 4 at 2.83 Å) and 5 Rh (4 at 3.23 and 1 at 3.25 Å)", "Pd": "8 Hf at 2.87 Å and 4 Pd at 3.23 Å"}, "shortest_distances_of_other_pairs_Å": {"Rh–Pd": 3.4}, "lowest_mixture_of_other_formulas": [{"formula": "HfRh", "space_group": "Cmcm", "share_of_atoms": 0.667, "formation_energy_eV_per_atom": -0.946, "structure_is_by_analogy": true}, {"formula": "HfPd", "space_group": "Cmcm", "share_of_atoms": 0.333, "formation_energy_eV_per_atom": -0.684, "structure_is_from": "the Materials Project"}], "energy_above_that_mixture_meV_per_atom": 73}, "structure": {"cell": {"a": 3.235, "c": 10.052}, "sites": [["Hf", "1a", 0, 0, 0], ["Hf", "2g", 0, 0, 0.3268], ["Rh", "2h", 0.5, 0.5, 0.1616], ["Pd", "1d", 0.5, 0.5, 0.5]], "relaxed_in": "r²SCAN", "before_relaxation": {"source": "a calculated one from the Alexandria database", "space_group": "P4/mmm", "cell": {"a": 3.261, "c": 10.02}, "sites": [["Hf", "1a", 0, 0, 0], ["Hf", "2g", 0, 0, 0.3271], ["Rh", "2h", 0.5, 0.5, 0.1626], ["Pd", "1d", 0.5, 0.5, 0.5]]}}, "notes_on_the_results": {"notes": ["No lower state came from starting with parallel or opposed spins."]}, "run_times": {"relaxation_and_ground_state": ["The learned potential PET-MAD, first guess at the structure, which DFT may not use (6 atoms): 11 s on 4 vCPUs (AMD EPYC).", "r²SCAN single point, 19 runs: from 9 s (6 atoms, 100 k-points, spin-polarised) to 45 s (12 atoms, 144 k-points, spin-polarised, light settings) on 4 vCPUs (AMD EPYC), summing to 5.9 min.", "r²SCAN relaxation (6 atoms, 384 k-points, 6 steps): 23 s on 4 vCPUs (AMD EPYC).", "r²SCAN relaxation (6 atoms, 864 k-points, 5 steps): 12 s on 16 vCPUs (AMD EPYC).", "r²SCAN single point with band energies (6 atoms, 432 k-points, bands at 205 k-points): 21 s on 4 vCPUs (AMD EPYC).", "r²SCAN single point with density of states (6 atoms, 243 k-points, 1,944-point k-mesh for the density of states): 13 s on 4 vCPUs (AMD EPYC).", "r²SCAN+SOC single point with density of states (6 atoms, 243 k-points, 1,944-point k-mesh for the density of states): 21 s on 16 vCPUs (AMD EPYC).", "Together these used 37 vCPU-minutes."]}}